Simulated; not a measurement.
{"formula": "Ti3W(PO4)6", "space_group": "R3", "property": "point defect", "of": {"defect": "W vacancy"}, "method": {"name": "r²SCAN supercell at one k-point, searched from several starting structures in PBEsol, corrected for its size, and set against HSE06's band edges", "program": "VASP 6.6.1, with our DFT code for the band edges and the permittivity, and pydefect 0.10.1 for the correction"}, "notes": ["Charges from +4 to −6 were calculated, in a supercell of 102 atoms whose images lie 8.8 Å apart. There, at one mean-value k-point, away from Γ, VASP relaxed 94 defect structures with PBEsol, and then, with r²SCAN, the best at each charge that the defect held. A relaxation stops, often at its first step in the second functional, once it is predicted to gain under 4 meV more in the first or 8 meV in the second, and that gain is counted. One that runs out of steps may have up to 50 meV left. The size correction (after Kumagai and Oba) uses a static permittivity of 12.8 to 13.5 by axis.", "The band edges are HSE06's, by our DFT code, 3.9 eV apart. Aligned by the mean electrostatic potential, HSE06's valence-band top lies 0.79 eV below r²SCAN's, and its conduction-band bottom 0.35 eV above r²SCAN's, whose gap is 2.79 eV with the supercell's settings. These values leave out spin–orbit coupling, which narrows the ground state's gap by 0.09 eV. Unless it is said below, a deep level stays put while those edges move, so its depth changes by that edge's shift.", "Each charge's spin was chosen at a k-point that splits degenerate levels, and in PBEsol unless another came close there, so a higher one may be the true one. Only the nearest neighbours are listed, so longer bonds may be left out.", "The remaining notes are on the crystal's structure and ground state.", "The gap in r²SCAN is typically 20 to 30% too narrow, by our tests."], "caution": "Some of these results are doubtful; see the notes after them.", "structure": {"cell": {"a": 8.517, "c": 21.923}, "sites": [["Ti", "3a", 0, 0, 0], ["Ti", "3a", 0, 0, 0.2187], ["Ti", "3a", 0, 0, 0.5019], ["W", "3a", 0, 0, 0.7184], ["P", "9b", 0.0005, 0.7229, 0.1106], ["P", "9b", 0.0009, 0.2849, 0.6078], ["O", "9b", 0.0159, 0.8235, 0.0522], ["O", "9b", 0.0147, 0.8263, 0.7671], ["O", "9b", 0.0477, 0.2029, 0.5546], ["O", "9b", 0.0569, 0.2095, 0.267], ["O", "9b", 0.1528, 0.4776, 0.6178], ["O", "9b", 0.1607, 0.478, 0.3336], ["O", "9b", 0.1711, 0.7119, 0.1207], ["O", "9b", 0.1809, 0.7215, 0.8319]], "relaxed_in": "r²SCAN", "starting_structure": "a calculated one from the Materials Project"}, "values": {"stable_charges": null, "transition_levels": null}, "ground_state": {"method": "r²SCAN", "program": "our DFT code", "energy_above_hull_meV_per_atom": 2, "magnetic_order": "none"}, "notes_on_the_results": {"notes": ["The defect's levels aren't settled, since at a charge of +1 a run didn't finish or didn't settle, and at a charge of −2 the whole cell rearranged. Started from the same rearrangement, the perfect supercell gains nothing that matters in PBEsol, so the rearrangement is the defect's own, and reaches too far for this cell.", "The study goes on without counting those runs of the defect, so none of the numbers below is settled. As the Fermi level rises through the gap, the defect's charge goes from +4 to +3, then +2, then +1, then 0, then −1, then −2, then −3, then −4, then −5, then −6. (+4/+3) lies 0.19 eV above the valence-band top and 3.74 eV below the conduction-band bottom. (+3/+2) lies 0.99 eV above the valence-band top and 2.94 eV below the conduction-band bottom. (+2/+1) lies 1.58 eV above the valence-band top and 2.35 eV below the conduction-band bottom. (+1/0) lies 1.80 eV above the valence-band top and 2.14 eV below the conduction-band bottom. (0/−1) lies 1.95 eV above the valence-band top and 1.98 eV below the conduction-band bottom. (−1/−2) lies 2.28 eV above the valence-band top and 1.65 eV below the conduction-band bottom. (−2/−3) lies 2.58 eV above the valence-band top and 1.36 eV below the conduction-band bottom. (−3/−4) lies 2.71 eV above the valence-band top and 1.22 eV below the conduction-band bottom. (−4/−5) lies 3.06 eV above the valence-band top and 0.88 eV below the conduction-band bottom. (−5/−6) lies 3.48 eV above the valence-band top and 0.45 eV below the conduction-band bottom.", "At a charge of −6, its 6 nearest O (at first 1.88 to 1.91 Å away) move by 0.1 to 0.4 Å outwards. At a charge of −5, with one unpaired electron and 47% of the atoms' spin on one O, its 6 nearest O (at first 1.88 to 1.91 Å away) move by 0.1 to 0.4 Å outwards. At a charge of −4, one O atom nearby moves 1.3 Å, and then has 1 O at 1.51 Å and 1 P at 1.65 Å, while one other O atom moves 0.8 Å. At a charge of −3, with one unpaired electron and 68% of the atoms' spin on four O, one O atom nearby moves 1.3 Å, and then has 1 O at 1.51 Å and 1 P at 1.65 Å, while 2 other O atoms move 0.7 to 0.8 Å. At a charge of −2, with two unpaired electrons and 65% of the atoms' spin on two O, one O atom nearby moves 1.3 Å, and then has 1 O at 1.49 Å and 1 P at 1.65 Å, while 3 other O atoms move 0.6 to 0.7 Å.", "Formation energy, not settled: 10.97 eV with the Fermi level in mid-gap (6.43 eV at the valence-band top and 3.45 eV at the conduction-band bottom), under the conditions of growth that favour the defect most, with a chemical potential, counted from the element at 0 K, of −5.95 eV for W, in equilibrium with O₂ gas at 1000 K and 1 bar and solid WO₃ from the Materials Project. Under the conditions that favour it least, it costs 2.65 eV more. These energies put the crystal 2 meV per atom above its competing phases of other formulas, which is within the functional's error, so it is taken as level with them, which narrows the chemical potentials' range or fixes them.", "At a charge of 0 the defect can capture an electron from the conduction-band bottom, which frees 1.98 eV. Its luminescence isn't settled, since the run at a charge of −1 with the atoms held didn't finish.", "At a charge of +4, +2, +1, −2 and −4 at least one starting structure didn't settle, or rearranged the whole cell, and is left out. At a charge of −4 or above, the vacancy's holes can bond the anions around it in many ways. So further starting structures brought those anions together, or moved one towards the empty site. The most promising new structures, if any, were also relaxed in r²SCAN, and count where it finds them clearly lower. A still lower one isn't ruled out. That near the valence-band top, and at so high a charge, (+4/+3) may not lie in the gap at all, given the error of the correction for the cell's size. At a charge of −6 the correction for the cell's size is 5.2 eV. It takes the charge as a point, and hasn't been tested here at so high a charge, so what rests on that state is less sure than usual.", "These further numbers aren't settled. Another state at a charge of −2 isn't counted, since the whole cell rearranged. If it is counted, then by r²SCAN's own states, at +4, +3, +2, +1, 0, −1, −2, −3, −4, −5 and −6, (−1/−2) lies 1.69 eV below the conduction-band bottom, and (−2/−3) lies 1.32 eV below the conduction-band bottom."], "on_the_method": {"known_error": "This sort of defect wasn't checked systematically, but donors' levels deeper than 0.1 eV were 0.4 eV from measured ones on average, and anion vacancies' 0.6 eV; formation energies were 0.5 eV off for Schottky and Frenkel pairs, nearly all in halides, and a like calculation of neutral oxygen vacancies was 0.8 eV off."}}, "run_times": {"this_property": ["Our DFT code, r²SCAN single point (34 atoms, 3×3×3 k-mesh): 19 s on 4 vCPUs (AMD EPYC).", "Our DFT code, HSE06 single point with band energies (34 atoms, 3×3×3 k-mesh, bands at 3 k-points): 3.2 min on 16 vCPUs (AMD EPYC).", "Our DFT code, r²SCAN single point with band energies (34 atoms, 50 k-points, bands at 4 k-points): 11 s on 16 vCPUs (AMD EPYC).", "Our DFT code, r²SCAN DFPT Γ-point phonons, permittivity and Born charges with their ground state (34 atoms, 50 k-points, further k-points of its own for the field's response): 2.6 min on 16 vCPUs (AMD EPYC).", "pydefect, finite-size charge corrections, 104 runs: 2 to 4 s each on 4 vCPUs, summing to 4.3 min.", "Its runs, timed or not, include those on the perfect crystal, and any on an element, but not those behind its hull of competing phases."]}}